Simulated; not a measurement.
{"formula": "ZnTiO3", "space_group": "R-3", "property": "point defect", "of": {"defect": "interstitial Ti"}, "method": {"name": "HSE06 supercell at one k-point, with the atoms relaxed from where r²SCAN left them after a search in PBEsol, and corrected for its size, with r²SCAN's changes of energy in a larger supercell of 190 atoms", "program": "VASP 6.6.1, with our DFT code for the band gap and the permittivities, and pydefect 0.10.1 for the correction", "known_error": "This sort of defect wasn't checked systematically, but donors' levels deeper than 0.1 eV were 0.3 eV from measured ones on average, and anion vacancies' 0.5 eV; those tests had no larger supercell and no relaxation in the hybrid."}, "notes": ["Charges from +4 to +2 were calculated, in a supercell of 80 atoms whose images lie 10.1 Å apart. There, at one mean-value k-point, away from Γ, VASP relaxed 15 defect structures with PBEsol, and then, with r²SCAN, the best at each charge that the defect held. A relaxation stops, often at its first step in the second functional, once it is predicted to gain under 4 meV more in the first or 8 meV in the second, and that gain is counted. One that runs out of steps may have up to 50 meV left. The size correction (after Kumagai and Oba) uses a static permittivity of 20 to 26 by axis.", "Where Ti has a partly filled d or f shell, its levels are less sure, since its starting structures and spins come from semilocal functionals, and a hybrid too can misplace such a shell.", "Each charge's spin was chosen at a k-point that splits degenerate levels, and in PBEsol unless another came close there, so a higher one may be the true one. Only its likeliest places were calculated, so a lower one may have been missed. Only the nearest neighbours are listed, so longer bonds may be left out.", "In such a compound of Ti, HSE06's gap may be too wide as well as too narrow, and the levels' depths err with it.", "The remaining notes are on the crystal's structure and ground state.", "In a wide-gap oxide of Ti, V, Nb, Ta, Mo or W, the gap in r²SCAN is typically 0 to 15% below the measured edge of absorption, by our tests."], "caution": "Some of these results are doubtful; see the notes after them.", "values": {"host_band_gap_eV": 4.88, "stable_charges": null, "transition_levels": [{"charges": "+4/+3", "above_valence_band_eV": 2.74, "below_conduction_band_eV": 2.14}, {"charges": "+3/+2", "above_valence_band_eV": 3.21, "below_conduction_band_eV": 1.67}, {"charges": "+2/+1", "above_valence_band_eV": null, "below_conduction_band_eV": null}, {"charges": "+1/0", "above_valence_band_eV": null, "below_conduction_band_eV": null}], "capture_of_a_carrier": {"charge_before": 3, "captures": "hole", "zero_phonon_line_eV": 2.74, "relaxation_energy_eV": 1.03, "mean_phonon_energy_meV": 73, "huang_rhys_factor": 14.1, "classical_barrier_to_nonradiative_capture_eV": 0.7, "emission_peak_if_radiative_eV": 1.7, "emission_width_at_300_K_eV": 0.69}}, "structure": {"cell": {"a": 5.071, "c": 13.874}, "sites": [["Zn", "6c", 0, 0, 0.1395], ["Ti", "6c", 0, 0, 0.3542], ["O", "18f", 0.0163, 0.3702, 0.9209]], "relaxed_in": "r²SCAN", "starting_structure": "a calculated one from the Materials Project"}, "ground_state": {"method": "r²SCAN", "program": "our DFT code", "energy_above_hull_meV_per_atom": 9, "magnetic_order": "none"}, "notes_on_the_results": {"notes": ["VASP then relaxed the perfect cell and three of the defect's structures in HSE06, on the same lattice. The perfect cell's atoms moved by up to 0.02 Å, which gained 0.14 eV, and the defect's structures were given the same moves beforehand. The valence-band top is the perfect cell's highest level, moved by r²SCAN's step from its k-point to the true top. The gap of 4.88 eV is HSE06's by our DFT code on r²SCAN's structure, plus the 0.11 eV by which relaxing widened it at the cell's k-point.", "With r²SCAN, VASP also relaxed the states that are stable or nearly so in a larger supercell, of 190 atoms whose images lie 13.6 Å apart, and corrected them likewise. That changed their energies by +0.12 eV at +4, +0.05 eV at +3 and +0.04 eV at +2. HSE06 wasn't run in that cell, and its energies at those charges are given the same changes.", "As the Fermi level rises through the gap, the defect's charge seems to go from +4 to +3, then +2, then +1, then 0. (+4/+3) lies 2.74 eV above the valence-band top and 2.14 eV below the conduction-band bottom. (+3/+2) lies 3.21 eV above the valence-band top and 1.67 eV below the conduction-band bottom. (+2/+1) isn't settled: at a charge of +1, its electron might trap itself in so polar a crystal, and no distortion that would trap it was calculated. (+1/0) isn't settled: at a charge of +1, its electron might trap itself in so polar a crystal, and no distortion that would trap it was calculated. It isn't known whether the defect can turn negative.", "Counting from the valence-band top, the study from r²SCAN's energies, in HSE06's gap of 4.77 eV on r²SCAN's structure, has (+4/+3) at 2.72 eV; (+3/+2) at 3.06 eV; (+2/+1) not settled; (+1/0) not settled. Not all of that study's levels are settled.", "At a charge of +4, it has 6 O at 1.95 Å. At a charge of +3, with one unpaired electron and 65% of the atoms' spin on one Ti, it has 6 O at 2.00 Å. At a charge of +2, it has 6 O at 2.03 Å and 2 Ti at 2.39 Å.", "The defect's own relaxation in HSE06 gained 0.02 eV at +4, 0.01 eV at +3 and 0.01 eV at +2.", "At a charge of +3 the defect can capture a hole from the valence-band top, which frees 2.74 eV. The atoms then move, by 2.1 amu^½ Å in mass-weighted distance, and give 1.03 eV to phonons, so the emission peaks at 1.70 eV. Of that relaxation, 0.40 eV is the correction for the cell's size, mostly for the ions' polarisation beyond it. The motion and its forces are only those within the cell. By the forces that set off that motion, the phonons' mean energy is 73 meV, and so the Huang–Rhys factor is 14. That makes the band 0.65 eV wide at half its height in the cold, and 0.69 eV at 300 K. The two states' parabolas cross 0.70 eV up, which is the classical barrier to capture without light. Any error in HSE06's gap passes into these energies. Stiff modes rule the phonons' mean energy, so the Huang–Rhys factor is a lower bound. This isn't the light of a transition within Ti's own d or f shells, which wasn't calculated. In our one test, HSE06 put the emission of C in GaN 0.6 eV too low.", "The remaining notes are on the crystal's structure and ground state.", "Only estimates put some other structures of this formula higher, so one may still be lower. They rest partly on a stored DFT result in our DFT code's r²SCAN, and partly on structures that a learned potential relaxed, and DFT didn't."]}, "run_times": {"this_property": ["Our DFT code, r²SCAN single point (10 atoms, 98 k-points): 4 s on 4 vCPUs (AMD EPYC 9R14).", "Our DFT code, HSE06 single point with band energies (10 atoms, 4×4×4 k-mesh, bands at 4 k-points): 33 s on 16 vCPUs (AMD EPYC).", "Our DFT code, r²SCAN single point with band energies (10 atoms, 6×6×6 k-mesh, bands at 4 k-points): 7 s on 4 vCPUs (AMD EPYC).", "Our DFT code, r²SCAN DFPT Γ-point phonons, permittivity and Born charges with their ground state (10 atoms, 98 k-points, further k-points of its own for the field's response): 13 s on 16 vCPUs (AMD EPYC).", "pydefect, finite-size charge corrections, 26 runs: 2 to 6 s each on 4 vCPUs, summing to 71 s.", "Its runs, timed or not, include those on the perfect crystal, and the semilocal search for the defect's structures."]}}